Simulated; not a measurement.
{"material": "amorphous Sb₃₅Ge₇S₅₀Se₈", "nominal_atomic_percent": {"Ge": 7.0, "S": 50.0, "Sb": 35.0, "Se": 8.0}, "how_its_cells_were_made": "A learned potential (a NEP) cooled 6 melts of about 100 atoms (starting temperature 1200 K) at 0.7 K/ps, under 0.3 GPa, and another, PET-MAD, annealed them. VASP, in r²SCAN+rVV10 without spin, then relaxed each glass's atoms and volume at 0 K. The melts were cooled under a load, which was chosen to bring six trial glasses near their measured densities. So fast a quench leaves more disorder than a real glass has, and the composition may really crystallise or unmix.", "cell": "Number 2 of 6. One cell's values scatter about the glass's.", "atoms_in_the_cell": {"Ge": 7, "S": 51, "Sb": 36, "Se": 8}, "structure": {"method": "A learned potential's quench, last relaxed in r²SCAN+rVV10 by our DFT code.", "cubic_cell_side_angstrom": 14.38, "positions_angstrom": {"Ge": [[10.12, 6.18, 13.94], [6.87, 11.88, 11.93], [9.23, 7.04, 6.73], [5.04, 5.62, 2.1], [4.91, 8.12, 0.19], [3.17, 12.79, 9.37], [2.46, 3.15, 2.79]], "S": [[6.01, 9.57, 3.3], [7.2, 5.99, 2.36], [10.96, 14.17, 10.84], [2.16, 0.02, 14.32], [14.07, 1.24, 3.03], [0.11, 1.33, 6.32], [11.63, 14.03, 7.75], [13.56, 12.16, 5.01], [11.45, 5.0, 8.96], [7.2, 13.07, 13.85], [4.39, 5.91, 0.02], [5.43, 3.32, 10.92], [10.2, 12.71, 4.54], [4.39, 5.16, 6.83], [6.16, 2.31, 7.53], [3.57, 10.68, 10.05], [2.63, 7.96, 7.56], [14.1, 8.49, 10.1], [8.26, 1.83, 12.45], [3.78, 6.86, 3.51], [12.36, 11.06, 12.1], [6.77, 13.59, 10.46], [0.38, 7.41, 13.58], [11.51, 6.2, 12.12], [8.45, 5.08, 10.92], [9.49, 7.59, 8.89], [11.3, 9.41, 3.57], [11.42, 10.83, 8.8], [11.11, 6.67, 5.62], [9.12, 1.45, 5.1], [12.71, 4.33, 2.21], [5.95, 7.88, 8.65], [8.72, 10.64, 11.69], [11.1, 7.09, 1.33], [12.92, 13.51, 14.06], [10.81, 1.22, 1.87], [5.95, 0.25, 4.44], [3.18, 14.05, 11.18], [2.69, 0.98, 3.27], [14.27, 8.1, 5.38], [7.61, 2.36, 2.11], [8.31, 8.99, 6.04], [4.82, 8.63, 12.41], [0.04, 1.2, 11.62], [8.27, 7.17, 13.38], [9.29, 2.32, 8.58], [4.67, 3.52, 2.72], [1.21, 12.79, 8.25], [2.49, 10.71, 5.38], [8.1, 5.2, 6.29], [9.92, 3.97, 14.25]], "Sb": [[12.22, 0.99, 12.69], [6.95, 2.53, 4.64], [4.57, 9.36, 7.05], [0.94, 9.64, 7.02], [11.95, 8.99, 0.01], [6.43, 4.76, 8.18], [10.88, 3.45, 7.1], [3.79, 2.78, 6.87], [10.25, 3.48, 10.53], [13.68, 2.52, 0.96], [12.99, 1.71, 8.22], [10.21, 12.2, 13.02], [1.56, 12.84, 1.74], [12.65, 12.65, 9.88], [7.85, 9.39, 8.51], [0.8, 7.08, 1.61], [12.19, 14.15, 5.34], [7.43, 8.27, 1.35], [3.0, 3.55, 11.26], [3.09, 8.94, 2.04], [11.93, 11.73, 3.01], [0.94, 13.42, 12.43], [14.0, 9.68, 1.95], [8.83, 0.17, 2.98], [13.56, 3.09, 4.55], [4.84, 0.32, 2.24], [9.99, 3.5, 2.3], [5.87, 7.8, 4.91], [13.72, 5.35, 12.76], [2.4, 13.12, 6.09], [4.33, 11.03, 12.35], [0.24, 6.03, 10.02], [7.18, 4.06, 12.73], [12.04, 8.97, 5.85], [11.71, 9.12, 10.59], [6.19, 0.56, 12.43]], "Se": [[1.45, 4.38, 4.53], [4.56, 13.43, 7.56], [10.09, 10.7, 0.82], [1.66, 3.68, 0.66], [4.0, 12.27, 2.54], [2.74, 6.11, 10.82], [1.36, 10.7, 0.18], [2.25, 2.57, 8.96]]}}, "density": {"method": "The volume that VASP's r²SCAN+rVV10 gave after the learned potential's quench.", "known_error": "It was about 4% under the measured density in 32 chalcogenide glasses and films.", "g_per_cm3": 4.0}, "thermal_conductivity": {"method": "Calculated by the harmonic theory of Allen and Feldman, in r²SCAN+rVV10 without spin, by our plane-wave PAW DFT code. That relaxed the cell's atoms again at its volume, to 0.003 eV/Å, and found its force constants by perturbation theory, at 300 eV and Γ. They were interpolated to 4×4×4 wavevectors, with the long-ranged forces of the Born charges. A mode's diffusivity sums its couplings to the others by the heat flux, and we gave that sum's delta function a Gaussian's standard deviation of 0.46 meV, which is four spacings of the lower half of the modes. The modes have Bose–Einstein statistics, and the structure is frozen at every temperature. Anharmonicity, the long free paths of sound waves, any electrons' heat and a film's interfaces are left out.", "known_error": "It usually reads low, and it failed its check on changes. For about 35 chalcogenide glasses and films at room temperature, it gave a median of about 0.75 of the measured value, and 0.6 to 1.15 for eight in ten. Most bulk selenides read about 0.7, as did Ge₂Sb₂Te₅, the best-measured film, while one laboratory's films and two Te-rich glasses mostly read high. It followed the changes among bulk Ge–Ga–Se glasses, but among like tellurides it did worse than assuming none. Other temperatures are unchecked, and many such glasses soften or crystallise below 600 K.", "at_300_k_w_per_m_k": 0.175, "along_x_y_and_z_at_300_k_w_per_m_k": [0.204, 0.171, 0.149], "by_temperature_w_per_m_k": {"100 K": 0.149, "150 K": 0.162, "200 K": 0.169, "250 K": 0.173, "300 K": 0.175, "400 K": 0.177, "500 K": 0.178, "600 K": 0.179}}, "dielectric_response": {"method": "Perturbation theory in r²SCAN+rVV10 by our DFT code, on one shifted k-point, with the ions' part from the harmonic modes at Γ. One soft mode can dominate that part in a cell.", "known_error": "These weren't checked against measurements, and defect levels in a quenched cell's gap can inflate them. In 99 chalcogenide cells the electronic constant was a median 6% above that of a method in VASP, and the static one 9%.", "electronic_dielectric_constant": 7.52, "static_dielectric_constant": 19.2, "mean_born_charges_e": {"Ge": 2.57, "S": -1.96, "Sb": 2.64, "Se": -1.63}}, "run_times": ["r²SCAN+rVV10 relaxation, perturbation theory with a field and Allen–Feldman sums in our DFT code (102 atoms): 805 s on 16 vCPUs (AMD EPYC)."]}